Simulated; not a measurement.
{"formula": "RePO5", "space_group": "C2/c", "property": "band gap", "method": {"name": "HSE06, without phonons or spin–orbit coupling", "program": "dft", "known_error": "In our one test on a magnet of a 4d or 5d metal HSE06's gap was about 2 eV wider than the measured one, and in 44 magnetic insulators of 3d metals it missed by 0.7 eV on average."}, "notes": ["HSE06 with spin–orbit coupling isn't set up here for magnets.", "Spin–orbit coupling, which is left out, may change this gap.", "An atomic sphere holds only a third to three quarters of a 4d or 5d ion's spin.", "Coordinates of k are in the reciprocal axes of the conventional cell.", "The remaining notes are on the crystal's structure and ground state.", "The magnetic orders were compared without spin–orbit coupling, which is strong on Re, and can change which is lowest.", "r²SCAN can choose the wrong magnetic order, or give one to a crystal that really has none."], "caution": "Some of these results are doubtful; see the notes after them.", "structure": {"cell": {"a": 12.215, "b": 12.767, "c": 5.254, "beta": 90.1}, "sites": [["Re", "8f", 0.1489, 0.0971, 0.2526], ["P", "8f", 0.1187, 0.2718, 0.7712], ["O", "4e", 0, 0.0794, 0.25], ["O", "4e", 0, 0.6767, 0.25], ["O", "8f", 0.1299, 0.2291, 0.0397], ["O", "8f", 0.1294, 0.1903, 0.5671], ["O", "8f", 0.1679, 0.0142, 0.9729], ["O", "8f", 0.1931, 0.3661, 0.7315]], "relaxed_in": "r²SCAN", "starting_structure": "a calculated one from the Materials Project"}, "values": {"band_gap_eV": 1.06, "gap_type": "indirect", "valence_top_at": "zone-boundary point k = (0, 1, 0.5)", "conduction_bottom_at": "zone-boundary point k = (0, 1, 0)", "least_direct_gap_eV": 1.14, "least_direct_gap_at": "zone-boundary point k = (0.5, 0.5, −0.5)", "band_gap_with_spin_orbit_eV": null, "sizes_of_the_largest_moments_within_atomic_spheres_μB": {"Re": 0.56, "O": 0.11}}, "ground_state": {"method": "r²SCAN", "program": "dft", "energy_above_hull_meV_per_atom": 0, "band_gap_eV": 0.08, "band_gap_with_spin_orbit_eV": 0.0, "magnetic_order": "antiferromagnetic"}, "notes_on_the_results": {"notes": ["HSE06 can hold up moments and open a false gap in a compound of a 4d or 5d metal that is really a metal, as many ruthenates and molybdates are.", "The remaining notes are on the crystal's structure and ground state.", "Spin–orbit coupling takes the ground state's largest spin moment from 0.31 to 0.19 μB."]}, "run_times": {"this_property": ["HSE06 single point (28 atoms, 16 k-points, spin-polarised): 82 s on 16 vCPUs (AMD EPYC).", "HSE06 single point with band energies (28 atoms, 16 k-points, bands at 7 k-points, spin-polarised): 3.0 min on 16 vCPUs (AMD EPYC).", "Together these used 71 vCPU-minutes."]}}